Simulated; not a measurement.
{"formula": "ZrS2", "space_group": "P-3m1", "property": "point defect", "of": {"defect": "interstitial Zr"}, "method": {"name": "HSE06 supercell at one k-point, with the atoms relaxed from where r²SCAN+rVV10 left them after a search in PBEsol, and corrected for its size, with r²SCAN+rVV10's changes of energy in a larger supercell of 108 atoms", "program": "VASP 6.6.1, with our DFT code for the band gap and the permittivities, and pydefect 0.10.1 for the correction", "known_error": "This sort of defect wasn't checked systematically, but donors' levels deeper than 0.1 eV were 0.3 eV from measured ones on average, and anion vacancies' 0.5 eV; those tests had no larger supercell and no relaxation in the hybrid."}, "notes": ["Charges from +4 to +2 were calculated, in a supercell of 54 atoms whose images lie 11.0 Å apart. There, at one mean-value k-point, away from Γ, VASP relaxed nine defect structures with PBEsol, and then, with r²SCAN+rVV10, the best at each charge that the defect held. A relaxation stops, often at its first step in the second functional, once it is predicted to gain under 4 meV more in the first or 8 meV in the second, and that gain is counted. One that runs out of steps may have up to 50 meV left. The size correction (after Kumagai and Oba) uses a static permittivity of 6 to 43 by axis.", "A shallow level's depth isn't the hybrid's own, since the model takes its mass and permittivity from the study in r²SCAN.", "The remaining notes are on the crystal's structure and ground state.", "The gap in r²SCAN+rVV10 is typically 20 to 30% too narrow, by our tests."], "caution": "Some of these results are doubtful; see the notes after them.", "values": {"host_band_gap_eV": 1.71, "stable_charges": [4, 3, 2, 1, 0], "further_charges_may_be_stable": true, "transition_levels": [{"charges": "+4/+3", "above_valence_band_eV": null, "below_conduction_band_eV": null}, {"charges": "+3/+2", "above_valence_band_eV": null, "below_conduction_band_eV": null}, {"charges": "+2/+1", "above_valence_band_eV": 1.63, "below_conduction_band_eV": 0.08, "kind": "shallow donor"}, {"charges": "+1/0", "above_valence_band_eV": 1.69, "below_conduction_band_eV": 0.02, "kind": "shallow donor"}]}, "structure": {"cell": {"a": 3.674, "c": 5.862}, "sites": [["Zr", "1a", 0, 0, 0], ["S", "2d", "1/3", "2/3", 0.2461]], "relaxed_in": "r²SCAN+rVV10", "starting_structure": "a calculated one from the Materials Project"}, "ground_state": {"method": "r²SCAN+rVV10", "program": "our DFT code", "energy_above_hull_meV_per_atom": 0, "magnetic_order": "none"}, "notes_on_the_results": {"notes": ["VASP then relaxed the perfect cell and three of the defect's structures in HSE06, on the same lattice but without dispersion forces. The perfect cell's atoms moved by up to 0.02 Å, which gained 0.05 eV, and the defect's structures were given the same moves beforehand. The valence-band top is the perfect cell's highest level, moved by r²SCAN's step from its k-point to the true top. The gap of 1.71 eV is HSE06's by our DFT code on r²SCAN's structure, plus the 0.04 eV by which relaxing widened it at the cell's k-point.", "A carrier that is widely spread in r²SCAN isn't shown to be localised in the hybrid. In so small a cell its exchange with itself and the size correction then make its level too deep, so that isn't settled.", "With r²SCAN+rVV10, VASP also relaxed the states that are stable or nearly so in a larger supercell, of 108 atoms whose images lie 14.0 Å apart, and corrected them likewise. That changed their energies by +1.23 eV at +4, +0.73 eV at +3 and +0.36 eV at +2. HSE06 wasn't run in that cell, and its energies at those charges are given the same changes.", "As the Fermi level rises through the gap, the defect's charge goes from +4 to +3, then +2, then +1, then 0. (+4/+3) isn't settled, and came out 1.03 eV above the valence-band top and 0.69 eV below the conduction-band bottom. (+3/+2) isn't settled, and came out 1.14 eV above the valence-band top and 0.57 eV below the conduction-band bottom. (+2/+1) is shallow: no supercell had that charge, and a hydrogen-like model with a calculated band mass of 0.68 free-electron masses binds it by roughly 0.077 eV. (+1/0) is shallow: no supercell had that charge, and a hydrogen-like model with a calculated band mass of 0.68 free-electron masses binds it by roughly 0.019 eV. No negative state was found to be stable in the gap.", "Counting from the valence-band top, the study from r²SCAN+rVV10's energies, in HSE06's gap of 1.67 eV on r²SCAN's structure, has (+4/+3) at 1.16 eV; (+3/+2) at 1.28 eV; (+2/+1) shallow, about 0.077 eV from the conduction-band bottom by a hydrogen-like model; (+1/0) shallow, about 0.019 eV from the conduction-band bottom by a hydrogen-like model.", "At a charge of +4, it has 6 S at 2.54 Å. At a charge of +3, with one unpaired electron and 44% of the atoms' spin on one Zr, it has 6 S at 2.56 Å. At a charge of +2, it has 6 S at 2.58 Å and 2 Zr at 3.10 Å.", "The defect's own relaxation in HSE06 gained 0.03 eV at +4, 0.02 eV at +3 and 0.02 eV at +2.", "The following capture's numbers are only for information, and aren't settled, since its level isn't. At a charge of +3 the defect can capture a hole from the valence-band top, which frees 1.03 eV. The atoms then move, by 2.1 amu^½ Å in mass-weighted distance, and give 0.49 eV to phonons, so the emission peaks at 0.54 eV. Of that relaxation, 0.30 eV is the correction for the cell's size, mostly for the ions' polarisation beyond it. The motion and its forces are only those within the cell. By the forces that set off that motion, the phonons' mean energy is 32 meV, and so the Huang–Rhys factor is 15. That makes the band 0.30 eV wide at half its height in the cold, and 0.40 eV at 300 K. The two states' parabolas cross 0.15 eV up, which is the classical barrier to capture without light. Any error in HSE06's gap passes into these energies.", "Where Zr has a partly filled d or f shell, its levels are less sure, since its starting structures and spins are r²SCAN's, and a hybrid too can misplace such a shell. No run was made at a charge of +1 and 0, so a deeper state there isn't ruled out. No run was made at a negative charge, since the search stops where PBEsol shows no level of the defect's own for more electrons, so such a state isn't ruled out.", "Each charge's spin was chosen in PBEsol, at a k-point that splits degenerate levels, so a higher one may be the true one. At a charge of +4 the larger supercell changed the energy by far more than is usual, so the two cells may have relaxed to different structures, and the energies and levels there are less sure. The capture's numbers may then be far off, since its energy includes that change, and its relaxation is the first cell's. Only the nearest neighbours are listed, so longer bonds may be left out."]}, "run_times": {"this_property": ["Our DFT code, r²SCAN single point, 2 runs (3 atoms): 5 s (144 k-points) and 6 s (700 k-points) on 4 vCPUs (AMD EPYC).", "Our DFT code, r²SCAN single point with band energies, 3 runs (3 atoms): from 3 s (144 k-points, bands at 41 k-points) to 6 s (144 k-points, bands at 127 k-points) on 4 vCPUs (AMD EPYC), summing to 13 s.", "Our DFT code, HSE06 single point with band energies (3 atoms, 288 k-points, bands at 3 k-points): 21 s on 16 vCPUs (AMD EPYC).", "Our DFT code, r²SCAN DFPT Γ-point phonons, permittivity and Born charges with their ground state (3 atoms, 288 k-points, 288-point k-mesh for the density and further k-points of its own for the field's response): 17 s on 4 vCPUs (AMD EPYC).", "pydefect, finite-size charge corrections, 20 runs: 2 to 3 s each on 4 vCPUs, summing to 44 s.", "Its runs, timed or not, include those on the perfect crystal, and the semilocal search for the defect's structures."]}}